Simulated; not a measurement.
{"formula": "SrCu2AlSi", "space_group": "Imm2", "property": "optical response and colour of a metal", "method": {"name": "r²SCAN", "program": "dft", "known_error": "In our tests on 21 metals, its reflectance near 633 nm missed the measured one by 4 percentage points in the median, but by 19 to 28 in copper, TiN and AuAl₂, and in an earlier test by 38 in VN."}, "notes": ["The spectrum is that of independent particles, without local fields or spin–orbit coupling. The free electrons' damping isn't calculated, but taken as 0.1 eV. The transitions between bands are smeared by 0.1 eV, and their lifetimes, which would smooth peaks and dips, are left out.", "A reflectance is a flat surface's at normal incidence, and the colour is that of its mirror reflection in daylight. They and ε are means over polarisations. The film is free-standing and has that mean ε, and the sunlight is AM1.5G. The sphere is far smaller than the wavelength, and a value for a range is a mean over photon energy. The dip is the lowest clear local minimum from 390 to 750 nm, and its place is only rough.", "r²SCAN puts the filled d bands of Cu too high, so any transitions from them begin too low, in a true metal by some tenths of an eV.", "The lowest plasmon is taken as the first energy at which ε₁ rises through zero with an ε₂ under 2, or under 5 if that zero is sharp. The strongest peak of energy loss can lie far higher. Over 8 eV ε₁ often grazes zero, so the plasmon can be many eV wide, and another zero could have counted. Its energy hasn't been tested against measurement."], "values": {"unscreened_plasma_energy_of_free_electrons_eV": 5.04, "least_unscreened_plasma_energy_over_polarisations_eV": 4.37, "polarisation_of_plasmon_and_onset": "along c", "lowest_plasmon_eV": 13.99, "interband_onset_eV": null, "reflectance_percent": {"450 nm": 53, "550 nm": 50, "633 nm": 46, "650 nm": 47}, "permittivity_at_633_nm": {"ε1": 2.8, "ε2": 13}, "dip_in_reflectance": {"wavelength_nm": 630, "reflectance_percent": 46}, "interband_ε2": {"0.5 eV": 22, "0.75 eV": 16, "1 eV": 12, "1.25 eV": 13, "1.5 eV": 21, "2 eV": 14, "3 eV": 11, "5 eV": 6.2}, "colour_CIELAB": {"L*": 75, "a*": 1, "b*": -3, "C*": 3}, "sunlight_absorbed_by_an_opaque_piece_percent": 45, "daylight_through_a_10_nm_film_percent": 28, "width_of_hyperbolic_range_eV": 0.0, "absorption_of_a_small_sphere_in_water_um2_per_um3": {"400 to 700 nm": 17, "700 to 1350 nm": 7.1}, "mean_interband_ε2_from_800_to_2500_nm": 16}, "structure": {"cell": {"a": 4.137, "b": 4.159, "c": 10.589}, "sites": [["Sr", "2a", 0, 0, 0], ["Cu", "2a", 0, 0, 0.3871], ["Cu", "2b", 0, 0.5, 0.7388], ["Al", "2b", 0, 0.5, 0.255], ["Si", "2a", 0, 0, 0.6178]], "relaxed_in": "r²SCAN", "starting_structure": "a calculated one from the Alexandria database"}, "ground_state": {"method": "r²SCAN", "program": "dft", "energy_above_hull_meV_per_atom": 112, "magnetic_order": "none"}, "notes_on_the_results": {"notes": ["The free electrons' plasma energy is 5.04 eV (4.4 along a, 4.8 along b and 5.8 along c). The plasmon is given for light polarised along c, where the crystal conducts best. That polarisation's ε₁ first rises through zero at 2.52 eV, but with an ε₂ of 8.5 that is too damped to count as a plasmon. The lowest zero that is sharp, or has little loss, is the plasmon at 13.99 eV.", "Up to 8 eV, the mean ε₂ of the transitions between bands has local peaks of 21 at 1.5 eV and 17 at 2.6 eV. For light polarised along c, the ε₂ of the transitions between bands is already over 1 at 0.3 eV, the lowest energy that is looked at, so no onset is given. A clear window, in which it stays under 1 just above the plasmon, is looked for only where the plasmon lies under 5 eV.", "At 633 nm, by axis, ε is 8.5 + 15i along a, 3.3 + 13i along b and −3.4 + 12i along c. Depending on the polarisation, it reflects 44% along a, 42% along b and 52% along c, a contrast of 10 points.", "The absorption of a small sphere of it in water has no strong, clear peak between 0.5 and 5 eV, but rises to 86 μm² per μm³ by 5 eV. The sphere's plasmon needs ε₁ near −3.5 and a small ε₂.", "From 0.96 eV to 2.84 eV, ε₁ is negative for one polarisation and positive for another, and that is the widest of several such stretches. But to count as hyperbolic it has to be larger in size than ε₂ in both, and no such range is 0.05 eV wide. Within that stretch it comes nearest at 1.19 eV, where ε is 11 + 12i along a, 0.91 + 13i along b and −12 + 14i along c."]}, "run_times": {"this_property": ["r²SCAN single point with independent-particle optics (5 atoms, 768 k-points, 384-point k-mesh for the optics, 62 bands, k·p interpolation between the k-points): 64 s on 4 vCPUs (Intel Xeon)."]}}